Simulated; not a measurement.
{"material": "amorphous SiO₂/largely crystalline HfO₂ with an oxide layer of 50% Po and 50% Th", "family": "dipole layers between amorphous silica and largely crystalline hafnia", "design": {"dopant": "Th", "codopant": "Po", "share": 50}, "added_cations_1e14_per_cm2": {"Po": 3.63, "Th": 3.63}, "method": "Learned potentials made this structure. NEP89 quenched the two films, and PET-MAD relaxed them, and then, with every mass set to 25 u, melted the middle of the stack at 5000 K, held it at 3200 K for 4.5 ps, cooled it to 1400 K in 9 ps and then to 100 K, and relaxed it. r²SCAN at 500 eV (PAW, Γ point, dipole correction) then relaxed it for up to 12 steps, towards 0.12 eV/Å. Atoms tagged 0 stayed where the potentials put them, and those tagged 2 moved as one body. The undoped stacks' and crystalline oxides' values were calculated beforehand in the DFT code, with the same PAW files. A threshold shift is the vacuum step of a blank, which is the same stack with a layer of HfO₂, less this stack's.", "check_against_measurements": "This method missed its check: for six elements, differences between mean shifts were 0.32 V off, where 0.25 was allowed and predicting no change gives 0.44. That supports a large change's direction, and not its size. The other quantities are unchecked. No measured shift was compared for Po. No measured shift was compared for Th.", "limits": "There is no silicon channel, gate metal or fixed charge, and the layer was put at the interface by hand. The potentials have no explicit long-range electrostatics. PET-MAD's energies favour large dipoles more than r²SCAN's do, so it probably exaggerates differences between layers. The slab's free faces can set its gap. The melt's height is fixed by an assumed volume for each oxide, which the added thickness mostly repeats.", "note": "This is one small glass. Its step scatters from glass to glass by 0.6 to 1.2 V, depending on the layer, so only the mean of many is a prediction. A state's shares are as the DFT code divides it among the atoms, and another division would give other shares.", "zero_of_the_shifts": "The blank only adds HfO₂ to HfO₂, which should shift nothing, yet its vacuum step lies 0.26 ± 0.05 V from that of the stack with no layer, for an unknown cause. So the zero of these shifts is unsure by about that much, and those from the blank were mostly more negative than the measured ones.", "threshold_shift_of_all_cells_V": {"mean": -0.834, "standard_error": 0.07, "cells": 127, "mean_from_the_stack_with_no_layer": -0.569}, "r2SCAN": {"vacuum_step_hafnia_less_silica_eV": -0.766, "slab_gap_eV": 3.44, "highest_filled_state_shares": {"O": 0.89, "Si": 0.01, "Hf": 0.02, "Th": 0.06, "Po": 0.03}, "lowest_empty_state_shares": {"O": 0.45, "Si": 0.02, "Hf": 0.06, "Th": 0.02, "Po": 0.45}, "threshold_shift_V": -1.064, "largest_force_left_eV_per_angstrom": 0.238, "dopants": {"Po": {"effective_coordination_number": 4.36, "oxygen_bond_angstrom": 2.148, "share_of_its_oxygens_on_Si": 0.33, "share_of_its_oxygens_on_Hf": 0.47}, "Th": {"effective_coordination_number": 5.39, "oxygen_bond_angstrom": 2.293, "share_of_its_oxygens_on_Si": 0.41, "share_of_its_oxygens_on_Hf": 0.41}}, "Si_O_Si_bridges": 41, "oxygens_on_one_Si": 14, "O_O_bonds": 0}, "structure_from_the_learned_potentials": {"cell_angstrom": [10.5, 10.5, 30.0], "elements": "O O Si O O Si O O O O Si Si O Si O O Si Si Si O Si O O O Si Si O O O O Si Si O O O O Si O O O O O Si O Si Si O Si O O O O Si O O O O O O O O Si O Si Si Si O O Si O O O O O Hf O O O O O O Hf Hf Hf Hf O Hf Hf O O O O O O O Hf O Hf O O O O O O Hf O Hf Hf O O Hf O Hf O O O O O Hf Hf Hf O O Hf O O O Hf O O O Hf Hf O O Hf O O O O Hf Hf O O Th Th Po O Po O O Th O O Th O O O Po Po O O O O O O O O", "tags": "100111001101111001110010100101000110100000010100001100010110011111110101211221212111122111112222212112211222112221221111111122221112212212112222111111111111111111111111", "positions_angstrom": [[8.813, 6.692, 14.356], [4.109, 6.675, 7.572], [1.584, 4.051, 8.095], [0.414, 0.319, 12.743], [6.726, 4.307, 11.276], [2.669, 4.161, 11.043], [2.352, 7.379, 5.819], [8.678, 5.124, 7.712], [3.342, 9.539, 9.891], [8.829, 3.615, 9.829], [1.629, 8.667, 6.539], [6.699, 0.322, 16.83], [9.001, 1.724, 14.76], [2.059, 8.568, 9.741], [9.188, 8.807, 12.265], [1.655, 8.47, 8.165], [7.398, 9.168, 8.628], [9.434, 1.118, 16.225], [6.63, 10.347, 11.187], [0.428, 4.58, 13.875], [3.836, 0.393, 6.397], [2.869, 3.189, 7.627], [2.665, 5.47, 12.033], [0.127, 3.354, 7.931], [3.486, 6.796, 11.537], [7.943, 5.652, 6.348], [7.91, 9.407, 5.528], [0.92, 8.971, 10.824], [6.96, 10.434, 7.708], [2.712, 7.142, 10.162], [5.672, 6.67, 7.992], [6.789, 10.482, 6.087], [5.194, 10.15, 5.847], [5.597, 0.444, 10.094], [7.325, 0.893, 12.139], [5.534, 3.272, 6.753], [0.32, 9.247, 12.371], [0.074, 8.82, 6.051], [6.182, 8.06, 8.687], [6.534, 6.389, 6.66], [7.602, 4.289, 5.476], [2.514, 9.981, 6.145], [3.943, 3.288, 6.398], [3.382, 1.583, 10.399], [9.007, 8.393, 6.254], [3.582, 1.719, 12.009], [3.984, 0.674, 8.002], [2.973, 6.073, 6.566], [8.116, 2.613, 7.379], [3.692, 1.853, 5.643], [8.833, 3.303, 12.466], [1.702, 4.217, 9.753], [9.042, 3.619, 8.226], [3.614, 4.779, 5.743], [7.008, 1.477, 5.443], [3.526, 7.999, 12.596], [8.846, 6.849, 5.701], [3.394, 0.208, 12.605], [4.197, 4.066, 10.473], [8.65, 8.45, 7.852], [5.913, 5.393, 8.96], [4.086, 0.414, 9.558], [4.852, 2.349, 12.721], [8.385, 4.256, 11.25], [4.293, 9.387, 12.988], [5.498, 5.009, 10.481], [6.526, 7.723, 19.028], [2.35, 2.896, 12.117], [7.038, 2.917, 6.213], [7.664, 9.54, 10.181], [1.665, 5.462, 7.317], [0.885, 8.196, 13.464], [0.465, 5.998, 24.551], [8.303, 10.473, 16.648], [2.559, 4.255, 20.426], [8.105, 7.739, 22.542], [5.385, 0.744, 22.737], [6.25, 7.371, 14.957], [8.15, 2.487, 24.497], [6.741, 9.672, 20.552], [0.46, 2.498, 24.556], [5.194, 2.552, 19.037], [2.597, 7.694, 20.372], [10.455, 5.996, 18.97], [5.266, 9.401, 19.271], [0.458, 9.5, 24.557], [6.858, 4.238, 24.124], [8.0, 7.751, 20.44], [9.218, 9.43, 20.937], [3.993, 9.419, 20.915], [4.039, 7.737, 18.912], [2.783, 5.749, 15.935], [8.105, 4.236, 22.539], [8.15, 9.484, 24.503], [5.385, 4.243, 22.734], [1.607, 7.749, 24.128], [0.135, 0.746, 22.74], [2.662, 0.776, 20.388], [2.855, 7.755, 22.541], [9.638, 2.388, 17.16], [0.329, 0.237, 16.135], [8.105, 0.735, 22.544], [5.385, 7.746, 22.736], [9.264, 2.521, 20.875], [5.361, 6.027, 19.263], [0.133, 7.748, 22.741], [4.27, 2.494, 23.023], [6.856, 7.739, 24.127], [5.482, 6.146, 17.087], [10.381, 6.113, 16.863], [1.605, 0.748, 24.131], [8.155, 5.983, 24.497], [9.521, 2.493, 23.026], [3.849, 4.447, 18.836], [5.709, 2.492, 24.551], [2.901, 9.5, 24.502], [4.033, 2.584, 20.779], [9.515, 0.702, 19.087], [7.814, 4.197, 20.427], [2.695, 4.09, 17.009], [10.4, 2.572, 19.041], [6.744, 2.365, 20.485], [4.148, 0.648, 19.047], [8.037, 0.727, 20.453], [2.856, 4.246, 22.538], [2.906, 5.998, 24.492], [2.903, 2.501, 24.5], [9.523, 5.992, 23.025], [1.559, 9.581, 20.259], [2.453, 9.302, 17.043], [3.986, 6.009, 20.879], [9.519, 9.495, 23.029], [6.854, 0.738, 24.128], [6.75, 5.935, 20.739], [5.712, 5.992, 24.548], [4.273, 5.995, 23.02], [9.267, 6.054, 20.845], [0.135, 4.243, 22.74], [1.469, 2.481, 20.505], [9.241, 7.677, 18.81], [1.61, 4.246, 24.126], [4.268, 9.496, 23.027], [5.708, 9.491, 24.555], [2.856, 0.752, 22.545], [0.258, 9.388, 18.375], [6.857, 2.389, 13.755], [7.317, 5.931, 16.015], [1.606, 1.145, 18.36], [4.502, 7.922, 16.112], [8.872, 5.817, 11.457], [5.051, 6.37, 11.268], [0.333, 2.486, 13.623], [1.425, 5.896, 20.566], [1.721, 2.822, 15.708], [0.81, 6.449, 14.932], [6.257, 1.217, 15.588], [6.815, 4.424, 14.816], [1.364, 7.499, 18.746], [7.955, 7.28, 12.643], [2.529, 0.815, 16.525], [5.723, 9.344, 12.159], [1.308, 4.188, 18.512], [4.443, 9.428, 14.582], [6.398, 4.243, 18.851], [4.017, 2.543, 17.208], [5.702, 9.47, 17.074], [9.236, 4.278, 18.994], [6.574, 0.959, 18.34]]}, "structure_after_r2SCAN": {"cell_angstrom": [10.5, 10.5, 30.0], "elements": "O O Si O O Si O O O O Si Si O Si O O Si Si Si O Si O O O Si Si O O O O Si Si O O O O Si O O O O O Si O Si Si O Si O O O O Si O O O O O O O O Si O Si Si Si O O Si O O O O O Hf O O O O O O Hf Hf Hf Hf O Hf Hf O O O O O O O Hf O Hf O O O O O O Hf O Hf Hf O O Hf O Hf O O O O O Hf Hf Hf O O Hf O O O Hf O O O Hf Hf O O Hf O O O O Hf Hf O O Th Th Po O Po O O Th O O Th O O O Po Po O O O O O O O O", "tags": "100111001101111001110010100101000110100000010100001100010110011111110101211221212111122111112222212112211222112221221111111122221112212212112222111111111111111111111111", "positions_angstrom": [[9.015, 6.611, 14.115], [4.109, 6.675, 7.572], [1.584, 4.051, 8.095], [0.527, 0.322, 12.499], [6.695, 4.215, 11.239], [2.67, 4.198, 11.028], [2.352, 7.379, 5.819], [8.678, 5.124, 7.712], [3.275, 9.565, 9.915], [8.824, 3.584, 9.813], [1.629, 8.667, 6.539], [6.796, -0.031, 16.506], [9.016, 1.365, 14.39], [2.046, 8.54, 9.725], [9.175, 8.893, 12.338], [1.655, 8.47, 8.165], [7.398, 9.168, 8.628], [9.502, 0.772, 15.822], [6.653, 10.35, 11.137], [0.568, 4.489, 13.533], [3.836, 0.393, 6.397], [2.869, 3.189, 7.627], [2.703, 5.509, 12.019], [0.127, 3.354, 7.931], [3.549, 6.811, 11.488], [7.943, 5.652, 6.348], [7.91, 9.407, 5.528], [0.821, 8.875, 10.706], [6.96, 10.434, 7.708], [2.769, 7.137, 10.117], [5.672, 6.67, 7.992], [6.789, 10.482, 6.087], [5.194, 10.15, 5.847], [5.591, 0.345, 10.033], [7.37, 0.99, 11.938], [5.534, 3.272, 6.753], [0.298, 9.238, 12.252], [0.074, 8.82, 6.051], [6.182, 8.06, 8.687], [6.534, 6.389, 6.66], [7.602, 4.289, 5.476], [2.514, 9.981, 6.145], [3.943, 3.288, 6.398], [3.44, 1.609, 10.362], [9.007, 8.393, 6.254], [3.618, 1.748, 11.967], [3.984, 0.674, 8.002], [2.973, 6.073, 6.566], [8.116, 2.613, 7.379], [3.692, 1.853, 5.643], [8.826, 3.315, 12.405], [1.686, 4.242, 9.751], [9.042, 3.619, 8.226], [3.614, 4.779, 5.743], [7.008, 1.477, 5.443], [3.589, 8.024, 12.516], [8.846, 6.849, 5.701], [3.423, 0.241, 12.561], [4.176, 4.091, 10.431], [8.65, 8.45, 7.852], [5.913, 5.393, 8.96], [4.074, 0.391, 9.549], [4.858, 2.38, 12.71], [8.355, 4.275, 11.203], [4.309, 9.418, 12.959], [5.507, 4.985, 10.467], [6.604, 7.463, 18.614], [2.386, 2.912, 12.057], [7.038, 2.917, 6.213], [7.688, 9.496, 10.179], [1.665, 5.462, 7.317], [0.986, 8.235, 13.311], [0.59, 5.717, 24.069], [8.396, 10.108, 16.285], [2.659, 3.979, 19.971], [8.23, 7.458, 22.06], [5.509, 0.463, 22.256], [6.474, 7.188, 14.426], [8.274, 2.206, 24.015], [6.869, 9.367, 20.21], [0.584, 2.217, 24.074], [5.297, 2.27, 18.592], [2.706, 7.419, 19.904], [10.551, 5.706, 18.511], [5.44, 9.17, 18.877], [0.582, 9.22, 24.076], [6.982, 3.958, 23.642], [8.097, 7.455, 19.988], [9.376, 9.129, 20.394], [4.112, 9.1, 20.434], [4.117, 7.515, 18.316], [2.869, 5.655, 15.664], [8.23, 3.956, 22.057], [8.274, 9.203, 24.021], [5.509, 3.963, 22.252], [1.732, 7.468, 23.647], [0.259, 0.465, 22.258], [2.753, 0.513, 19.928], [2.98, 7.474, 22.06], [9.756, 2.088, 16.697], [0.411, -0.084, 15.776], [8.23, 0.455, 22.062], [5.509, 7.466, 22.254], [9.358, 2.244, 20.401], [5.475, 5.733, 18.77], [0.257, 7.468, 22.26], [4.394, 2.214, 22.541], [6.98, 7.458, 23.645], [5.551, 5.918, 16.663], [10.461, 5.823, 16.472], [1.73, 0.468, 23.65], [8.279, 5.702, 24.015], [9.645, 2.212, 22.544], [3.949, 4.179, 18.368], [5.833, 2.211, 24.069], [3.025, 9.219, 24.02], [4.137, 2.316, 20.296], [9.586, 0.46, 18.63], [7.922, 3.916, 19.962], [2.813, 3.885, 16.58], [10.498, 2.305, 18.582], [6.826, 2.101, 20.05], [4.237, 0.37, 18.583], [8.107, 0.465, 19.987], [2.98, 3.966, 22.056], [3.03, 5.718, 24.01], [3.028, 2.221, 24.018], [9.647, 5.712, 22.543], [1.678, 9.313, 19.828], [2.553, 8.932, 16.554], [4.102, 5.782, 20.372], [9.643, 9.215, 22.547], [6.979, 0.458, 23.647], [6.863, 5.642, 20.253], [5.836, 5.712, 24.066], [4.397, 5.715, 22.538], [9.381, 5.769, 20.376], [0.259, 3.963, 22.258], [1.567, 2.217, 20.065], [9.29, 7.367, 18.325], [1.735, 3.965, 23.645], [4.393, 9.215, 22.545], [5.832, 9.211, 24.073], [2.98, 0.472, 22.063], [0.253, 9.106, 18.056], [6.924, 2.351, 13.648], [7.432, 5.958, 15.742], [1.694, 0.839, 17.949], [4.215, 7.741, 15.993], [8.747, 5.837, 11.352], [5.105, 6.359, 11.257], [0.312, 2.397, 13.354], [1.546, 5.611, 20.117], [1.838, 2.543, 15.332], [0.835, 6.344, 14.544], [6.353, 1.02, 15.409], [7.074, 4.312, 14.717], [1.433, 7.242, 18.333], [7.911, 7.337, 12.614], [2.589, 0.61, 16.102], [5.78, 9.417, 12.202], [1.419, 3.9, 18.055], [4.336, 9.399, 14.547], [6.5, 3.944, 18.381], [4.058, 2.253, 16.771], [5.789, 9.169, 16.732], [9.337, 3.992, 18.525], [6.721, 0.55, 18.063]]}, "run_times": ["melt and quench of 2 cells with the learned potential PET-MAD, 64 runs (168 atoms): 4,283 to 6,099 s each on 4 vCPUs (AMD EPYC).", "r²SCAN relaxation, 128 runs (168 atoms): 510 to 3,477 s each on 16 vCPUs (AMD EPYC, Intel Xeon).", "HSE06 single point, 4 runs (168 atoms): 760 to 1,526 s each on 16 vCPUs (AMD EPYC, Intel Xeon)."]}